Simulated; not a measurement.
{"material": "amorphous Ge₃₀Sb₁₉Sn₁₂Te₃₉", "nominal_atomic_percent": {"Ge": 30.0, "Sb": 19.0, "Sn": 12.0, "Te": 39.0}, "how_its_cells_were_made": "A learned potential (a NEP) cooled 6 melts of about 100 atoms (starting temperature 1200 K) at 0.7 K/ps, under 0.3 GPa, and another, PET-MAD, annealed them. VASP, in r²SCAN+rVV10 without spin, then relaxed each glass's atoms and volume at 0 K. The melts were cooled under a load, which was chosen to bring six trial glasses near their measured densities. So fast a quench leaves more disorder than a real glass has, and the composition may really crystallise or unmix.", "cell": "Number 6 of 6. One cell's values scatter about the glass's.", "atoms_in_the_cell": {"Ge": 31, "Sb": 20, "Sn": 12, "Te": 40}, "structure": {"method": "A learned potential's quench, last relaxed in r²SCAN+rVV10 by our DFT code.", "cubic_cell_side_angstrom": 14.693, "positions_angstrom": {"Ge": [[10.31, 2.08, 5.46], [1.72, 10.11, 8.21], [11.59, 13.16, 6.13], [5.68, 3.56, 4.19], [8.85, 0.63, 2.97], [0.55, 13.98, 7.62], [13.44, 1.88, 2.42], [12.27, 9.4, 7.83], [11.95, 12.85, 13.42], [13.71, 7.59, 6.85], [0.32, 3.59, 12.65], [14.31, 5.95, 8.59], [13.89, 14.0, 5.58], [8.44, 7.54, 8.32], [2.36, 12.37, 7.41], [10.4, 13.59, 3.95], [4.53, 11.08, 1.15], [1.95, 5.28, 11.93], [11.28, 8.91, 11.81], [10.42, 11.4, 2.63], [2.74, 4.09, 1.02], [0.77, 12.96, 3.89], [11.65, 5.0, 14.54], [2.89, 6.04, 14.11], [7.76, 6.97, 5.74], [3.65, 13.24, 0.28], [0.09, 11.39, 2.0], [12.84, 6.88, 12.63], [8.5, 6.95, 0.02], [1.13, 13.26, 0.58], [14.17, 14.03, 13.53]], "Sb": [[1.62, 1.74, 7.99], [11.16, 11.73, 11.1], [8.53, 11.05, 14.01], [6.36, 11.44, 3.16], [3.66, 1.27, 9.95], [4.57, 0.0, 2.39], [12.76, 3.71, 8.32], [14.54, 10.29, 10.12], [11.32, 10.76, 0.15], [10.52, 0.14, 14.59], [4.42, 11.16, 11.29], [5.51, 1.88, 7.7], [1.04, 14.01, 11.37], [13.7, 13.08, 9.57], [0.3, 7.15, 10.89], [4.2, 13.15, 9.14], [8.41, 12.57, 11.44], [5.17, 2.61, 1.49], [6.85, 14.15, 8.52], [1.66, 11.22, 12.23]], "Sn": [[8.52, 3.49, 9.03], [0.55, 7.03, 2.75], [5.94, 7.2, 1.43], [1.41, 4.0, 4.83], [9.84, 11.57, 7.77], [11.65, 0.95, 10.92], [8.43, 2.82, 1.09], [3.65, 7.12, 6.28], [2.23, 8.69, 14.04], [10.32, 6.08, 3.85], [5.06, 2.8, 12.77], [5.48, 10.62, 7.41]], "Te": [[3.09, 12.16, 4.95], [7.3, 13.65, 1.46], [11.0, 7.62, 9.41], [5.99, 5.19, 6.62], [7.56, 12.69, 6.25], [5.07, 13.58, 12.85], [7.46, 1.61, 5.08], [11.07, 3.85, 10.6], [5.88, 8.9, 5.11], [1.87, 4.98, 7.61], [8.81, 0.62, 12.14], [12.28, 10.1, 4.0], [13.58, 1.92, 5.17], [1.5, 0.47, 2.5], [5.44, 5.74, 13.58], [8.67, 8.58, 12.51], [7.55, 9.86, 9.27], [2.38, 9.8, 2.09], [14.52, 2.22, 10.34], [10.61, 0.5, 7.65], [11.12, 3.56, 2.33], [3.53, 1.63, 5.6], [7.54, 5.96, 10.17], [3.34, 5.93, 3.46], [2.33, 2.1, 13.74], [1.0, 9.04, 5.89], [9.13, 4.64, 13.43], [0.12, 4.36, 1.62], [12.41, 13.98, 2.24], [10.37, 9.26, 5.9], [14.09, 8.28, 14.52], [8.38, 9.59, 2.45], [10.9, 7.31, 1.14], [7.6, 5.09, 2.83], [5.36, 9.57, 13.91], [3.99, 4.44, 10.52], [3.67, 8.68, 9.16], [10.14, 4.51, 6.79], [13.44, 5.83, 4.89], [12.83, 1.69, 13.76]]}}, "density": {"method": "The volume that VASP's r²SCAN+rVV10 gave after the learned potential's quench.", "known_error": "It was about 4% under the measured density in 32 chalcogenide glasses and films.", "g_per_cm3": 5.87}, "thermal_conductivity": {"method": "Calculated by the harmonic theory of Allen and Feldman, in r²SCAN+rVV10 without spin, by our plane-wave PAW DFT code. That relaxed the cell's atoms again at its volume, to 0.003 eV/Å, and found its force constants by perturbation theory, at 300 eV and Γ. They were interpolated to 4×4×4 wavevectors. The long-ranged forces of the Born charges are left out in this cell, where the filled and empty levels at that k-point, which may be a defect's, lie within 0.5 eV, and the levels there are smeared by 0.05 eV. A mode's diffusivity sums its couplings to the others by the heat flux, and we gave that sum's delta function a Gaussian's standard deviation of 0.3 meV, which is four spacings of the lower half of the modes. The modes have Bose–Einstein statistics, and the structure is frozen at every temperature. Anharmonicity, the long free paths of sound waves, any electrons' heat and a film's interfaces are left out.", "known_error": "It usually reads low, and it failed its check on changes. For about 35 chalcogenide glasses and films at room temperature, it gave a median of about 0.75 of the measured value, and 0.6 to 1.15 for eight in ten. Most bulk selenides read about 0.7, as did Ge₂Sb₂Te₅, the best-measured film, while one laboratory's films and two Te-rich glasses mostly read high. It followed the changes among bulk Ge–Ga–Se glasses, but among like tellurides it did worse than assuming none. Other temperatures are unchecked, and many such glasses soften or crystallise below 600 K.", "at_300_k_w_per_m_k": 0.171, "along_x_y_and_z_at_300_k_w_per_m_k": [0.163, 0.172, 0.179], "by_temperature_w_per_m_k": {"100 K": 0.161, "150 K": 0.167, "200 K": 0.17, "250 K": 0.171, "300 K": 0.171, "400 K": 0.172, "500 K": 0.172, "600 K": 0.172}}, "run_times": ["r²SCAN+rVV10 relaxation, perturbation theory and Allen–Feldman sums in our DFT code (103 atoms): 2,980 s on 16 vCPUs (AMD EPYC)."]}